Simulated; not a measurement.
{"what": "Modifying a surface, as before an etch: added Cl, on bare RuAl(110)", "coverage": "1 Cl atom in the cell, which is 1.0 per nm², or 1/8 for each (1×1) cell of the unreconstructed face", "series": "The coverage changes, through 1, 4, 8, 12 and 16 in the cell.", "method": "Plane-wave PAW DFT in our DFT code, with a smooth cutoff centred on 570 eV, a Γ-centred 3×3 mesh, a dipole correction, and Gaussian smearing of 0.2 eV, extrapolated to zero. Slabs and gases were relaxed in r²SCAN+rVV10. RPBE and rev-vdW-DF2 are single points on the r²SCAN+rVV10 structures and lattice, and of those only rev-vdW-DF2 has dispersion. The cell keeps the untreated lattice, so a modified layer can be strained. Energies have no zero-point, thermal or spin–orbit terms, and none is a barrier. Each slab's energy had a search for lower electronic states, spin-polarised ones included. Each gas is the lowest of a few shapes, in each functional's own lowest spin, which needn't be the measured ground state.", "starting_surface": "Al₃₂Ru₃₂, over 100.2 Å². The slab was cut from the bulk crystal, with 4 atomic layers. The lowest 2 are held at the bulk's places. In r²SCAN+rVV10 this slab is slightly lower with weak magnetic moments, which may be an artefact of the functional.", "search": "Basin hopping with short anneals, on the learned potentials PET-MAD-XS and PET-MAD-S (1.6), which have no spin, tried 6,504 structures, with the added atoms on the surface, in its bonds and beneath it. The lowest structures with other added elements were also tried here, first on a learned potential. The surface's own atoms could move, but none was added or lost. A structure didn't count if a molecule had come off, if two like added atoms had bonded, if one lay among the held atoms, or if it stood over 6 Å above the starting top. DFT calculated 3 of them and relaxed 1, with PET-MAD-S choosing the optimiser's steps. The lowest in this cell needn't be the real surface's form, nor one that it can reach.", "known_errors": "This kind's check against measurements passed for structures, and missed for energies and levels. In r²SCAN+rVV10, 25 bond lengths of adatoms on metals, Si and Ge were off by a mean 1.3% (0.03 Å), and the commonest site was right in all 30 layers, though for I on Ni(100) the lowest structure was a rebuilt one, and not the measured overlayer. It overbound H, O, Cl and I on metals by a mean 12% of the bond to the free atom (0.41 eV in 14 cases, against a mark of 8%), and by 28% in the four with a halogen. On those 14, rev-vdW-DF2 erred by 12% and RPBE by 5%. They take the lowest calculated coverage, which can be below the measured one. In r²SCAN+rVV10, eight changes of a work function, ionisation energy or electron affinity were off by a mean 38% (0.51 eV, against a mark of 25%), and 11 of 12 measured signs were right. The largest error was 87% (2.6 eV), for O on diamond, where the search found a rebuilt layer that the real surface needn't have. Against nine measured enthalpies of reactions among main-group gases, the bare electronic energies were off by a mean 2% (0.16 eV) in r²SCAN+rVV10, 8% in RPBE, 5% in rev-vdW-DF2 and 2% in HSE06. Against four of tungsten's fluorides, which also lack spin–orbit coupling, r²SCAN+rVV10 overbound by a mean 7% (0.9 eV). Removal energies haven't been checked against measurements, and aren't etch rates. They can jump by several eV between coverages, with how well the hole heals. Of about 1,600 whose remaining atoms another calculation also reached, a fifth were over 10% lower with the rest in its lowest known form. RPBE's removal energies can be far below the others'. In one test each on Si, TiN and HfO₂, relaxing the slabs in RPBE at its own volume raised them by 1, 5 and 19% (up to 0.65 eV), which closed under a fifth of that difference. A second search, twice as hard and from another seed, ended over 0.05 eV a cell above or below the first in 3 of 78 plain overlayers, and in 33 of 76 rebuilt layers. Those 33 differed by a median 3% of the mean reaction energy (0.04 eV), and four by over 10%. On the same structures and one k-point, VASP differed from our DFT code by a mean 0.7% in both 173 reaction energies (0.01 eV) and 100 removal energies (0.03 eV).", "doubts": ["Some of these results are doubtful; see the notes after them."], "lowest_structure_in_r²SCAN+rVV10": "The added atoms lie on the surface, and break none of its back bonds.", "reaction_energies_eV (negative is downhill)": [{"reaction": "1/2 Cl₂(g) → Cl(surface)", "mean_from_the_starting_surface": {"r²SCAN+rVV10": -2.48, "RPBE": -1.81, "rev-vdW-DF2": -2.27}, "methods_on_its_sign": "they agree"}, {"reaction": "Cl(g) → Cl(surface)", "mean_from_the_starting_surface": {"r²SCAN+rVV10": -3.79, "RPBE": -3.11, "rev-vdW-DF2": -3.68}, "methods_on_its_sign": "they agree"}, {"reaction": "HCl(g) → Cl(surface) + 1/2 H₂(g)", "mean_from_the_starting_surface": {"r²SCAN+rVV10": -1.52, "RPBE": -0.91, "rev-vdW-DF2": -1.41}, "methods_on_its_sign": "they agree"}], "taking_off_an_atom": {"about": "The energy to take one atom of the surface into the gas, alone or with ligands from within 5 Å. PET-MAD-S ranked up to 12 unlike atoms that have enough within that reach, mostly with only their own and the nearest others, and DFT relaxed what the easiest of those left behind. That had no further search, so each value is an upper bound on its reaction's energy in this cell. A lone atom was taken from a modified site. Bonds and moves are net changes, since a like atom can drop into the hole. Only these products were tried.", "from_this_surface": [{"leaves_as": "Ru(g)", "its_unpaired_electrons_in_r²SCAN+rVV10": 4, "energy_eV": {"r²SCAN+rVV10": 7.1, "RPBE": 6.4, "rev-vdW-DF2": 7.48}, "methods_on_the_sign": "they agree", "bonds_cut": {"Al–Ru": 6, "Ru–Cl": 1}, "atoms_tried": 1, "largest_move_of_the_rest_Å": 0.12, "doubts": ["Some of these results are doubtful; see the notes after them."], "notes_on_the_results": {"doubts": ["It's magnetic in r²SCAN+rVV10 (4.6 μB over all atoms) but hardly or not at all in RPBE, so that may be r²SCAN's known excess of magnetism."]}}], "from_the_starting_surface": [{"leaves_as": "Ru(g)", "its_unpaired_electrons_in_r²SCAN+rVV10": 4, "energy_eV": {"r²SCAN+rVV10": 7.37, "RPBE": 6.73, "rev-vdW-DF2": 7.73}, "methods_on_the_sign": "they agree", "bonds_cut": {"Al–Ru": 6}, "atoms_tried": 1, "largest_move_of_the_rest_Å": 0.07, "doubts": ["Some of these results are doubtful; see the notes after them."], "notes_on_the_results": {"doubts": ["It's magnetic in r²SCAN+rVV10 (4.3 μB over all atoms) but hardly or not at all in RPBE, so that may be r²SCAN's known excess of magnetism."]}}]}, "the_modified_layer": {"about": "All in r²SCAN+rVV10, as means over each group. For the surface's own atoms, two numbers are the values before and after the modification. Bonds are judged by distance. A back bond joins two of the starting surface's atoms, other than H and terminal groups, and counts as broken once it's 25% longer or another atom has gone into it. ICOHP (more negative for a stronger covalent bond, and not a bond energy) and the bond order ICOBI come from our DFT code's own, still provisional projection, and compare only between bonds of the same elements. Bader's charges are left out where their basins are in doubt. Löwdin's depend on the projection, and show only trends.", "added_atoms": [{"atoms": "1 Cl, bonded to 1 Al and 2 Ru", "height_over_those_Å": 1.87, "Bader_charge_e": -0.66, "Löwdin_charge_e": -0.14, "Cl–Ru": {"length_Å": 2.491, "ICOHP_eV": -1.66, "ICOBI": 0.25}, "Cl–Al": {"length_Å": 2.41, "ICOHP_eV": -3.78, "ICOBI": 0.45}}], "lowest_and_highest_added_atom_over_the_starting_top_Å": [1.91, 1.91], "mean_distance_to_the_nearest_like_added_atom_Å": {"Cl": 10.31}, "the_surface's_atoms": [{"atoms": "1 Al, bonded to 1 Cl of the added atoms", "rise_Å": -0.01, "Bader_charge_e": [1.72, 1.98], "change_of_Löwdin_charge_e": 0.14, "back_bonds_an_atom": {"before": 6.0, "kept": 6.0}, "kept_back_bonds": {"to": "Ru", "length_Å": [2.574, 2.59], "ICOHP_eV": [-1.89, -1.72], "ICOBI": [0.346, 0.294]}}, {"atoms": "2 Ru, bonded to 1 Cl of the added atoms", "rise_Å": 0.07, "Bader_charge_e": [-1.83, -1.56], "change_of_Löwdin_charge_e": 0.04, "size_of_the_Hirshfeld_moment_μB": [0.3, 0.27], "back_bonds_an_atom": {"before": 6.0, "kept": 6.0}, "kept_back_bonds": {"to": "Al", "length_Å": [2.577, 2.607], "ICOHP_eV": [-1.94, -1.81], "ICOBI": [0.367, 0.336]}}], "broken_back_bonds_in_the_cell": 0, "the_cell's_net_and_summed_absolute_moments_μB": {"before": [0.01, 6.2], "after": [0.12, 5.9], "note": "3.0 of that last sum lies on the held atoms at the slab's back, and not in the modified layer."}}, "levels_eV": {"work_function_before_and_after": {"r²SCAN+rVV10": [4.83, 4.9], "RPBE": [4.58, 4.66], "rev-vdW-DF2": [4.93, 4.99]}, "its_change": {"r²SCAN+rVV10": 0.07, "RPBE": 0.07, "rev-vdW-DF2": 0.06}}, "other_structures": {"others_that_r²SCAN+rVV10_relaxed_to_within_0.01_to_0.2_eV_a_cell": 0}, "structure": {"about": "Relaxed in r²SCAN+rVV10, in Cartesian Å, and without its 32 deepest atoms.", "cell": [[11.907, 0.0, 0.0], [-5.954, 8.42, 0.0], [0.0, 0.0, 26.0]], "added": ["Cl -4.47 7.66 10.21"], "others": ["Ru 2.96 0.03 8.36", "Ru 0.01 0.03 8.36", "Al 1.49 6.33 8.30", "Al 7.44 2.08 8.29", "Ru 2.99 4.22 8.28", "Ru -0.02 4.22 8.28", "Ru 2.99 8.42 8.28", "Ru -0.01 8.42 8.28", "Al 4.48 6.32 8.28", "Al -1.50 6.32 8.28", "Ru 5.94 4.17 8.28", "Ru 8.95 4.17 8.28", "Al 4.44 2.08 8.28", "Al -1.46 2.08 8.28", "Al 7.44 6.21 8.28", "Al 1.49 2.16 8.24", "Al 1.49 0.01 6.23", "Ru -2.98 6.32 6.20", "Ru 5.96 6.32 6.20", "Ru 2.98 6.32 6.20", "Ru 0.00 6.32 6.20", "Al 10.43 0.00 6.19", "Al 4.46 0.00 6.19", "Ru 5.96 2.10 6.19", "Ru 8.93 2.10 6.19", "Ru 2.98 2.10 6.19", "Ru 0.00 2.10 6.19", "Al 1.49 4.21 6.19", "Al 1.49 8.42 6.19", "Al 7.44 4.21 6.19", "Al 4.46 4.21 6.18", "Al -1.49 4.21 6.18"]}, "notes_on_the_results": {"doubts": ["It's magnetic in r²SCAN+rVV10 (5.9 μB over all atoms) but hardly or not at all in RPBE, so that may be r²SCAN's known excess of magnetism.", "Of the starting surface: It's magnetic in r²SCAN+rVV10 (6.2 μB over all atoms) but hardly or not at all in RPBE, so that may be r²SCAN's known excess of magnetism."]}, "run_times": ["r²SCAN+rVV10 relaxation of the starting surface in our DFT code, with other functionals' single points (64 atoms): 1,956 s on 16 vCPUs (AMD EPYC).", "r²SCAN+rVV10 relaxations of a gas in our DFT code, with other functionals' single points, 5 runs (1 to 2 atoms): 29 to 407 s each on 8 vCPUs (AMD EPYC).", "relaxations with the treatment undone, on the learned potential PET-MAD-S (1.6): 16 s on 32 vCPUs (AMD EPYC 9755).", "r²SCAN+rVV10 relaxations of the surfaces that products leave behind, in our DFT code, with other functionals' single points, 2 runs (63 to 64 atoms): 566 to 1,868 s each on 32 vCPUs (AMD EPYC, Intel Xeon).", "basin hopping on the learned potentials PET-MAD-XS and PET-MAD-S (1.6), 2 runs (65 atoms): 519 to 675 s each on 16 vCPUs (Intel Xeon).", "r²SCAN+rVV10 relaxations of a coverage's candidates in our DFT code, with other functionals' single points (65 atoms): 5,541 s on 32 vCPUs (Intel Xeon).", "relaxations with a learned potential, and not DFT (65 atoms): 1 s on one shared H100."]}